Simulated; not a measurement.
{"formula": "Ce5AcN6", "space_group": "C2/m", "property": "magnetic ground state among collinear orders", "method": {"name": "r²SCAN", "program": "dft", "known_error": "On compounds of Ce, Yb and the actinides in our tests, it told rightly whether a magnet has a net moment or is an antiferromagnet in 29 of 41, and gave moments to 30 of 43 that have no magnetic order."}, "notes": ["The moments are spins alone, and a site's is that within a sphere whose radius is about 0.4 of its atom's shortest bond.", "A label such as Ce1 counts that element's sites, in the structure's order.", "The values with spin–orbit coupling rest on a further run, with no atom moved and the spins started along c. All the others leave it out. A small change in Ce's spin doesn't show that the coupling matters little.", "The polarisation is averaged over about 0.1 eV.", "r²SCAN leaves the 4f electron of trivalent Ce at the Fermi level, which can make an insulator a metal. A partly filled 4f shell has several states in r²SCAN, and a calculation can end in one that is up to 0.1 eV per atom above the lowest.", "r²SCAN can give a metal moments that are too large, or that the real one lacks, and can choose the wrong order.", "The moment on Ce is the spin alone, without the orbital moment, which opposes the spin and is usually larger."], "caution": "Some of these results are doubtful; see the notes after them.", "structure": {"cell": {"a": 6.317, "b": 10.933, "c": 6.308, "beta": 109.48}, "sites": [["Ce", "2a", 0, 0, 0], ["Ce", "4g", 0, 0.3316, 0], ["Ce", "4h", 0, 0.1663, 0.5], ["Ac", "2d", 0, 0.5, 0.5], ["N", "4i", 0.2321, 0, 0.757], ["N", "8j", 0.2369, 0.1758, 0.2392]], "relaxed_in": "r²SCAN", "starting_structure": "a calculated one from the Alexandria database"}, "values": {"magnetic_order": "ferromagnetic", "kind_of_order_is_decided_in_this_method": false, "net_moment_μB_per_formula_unit": 3.55, "magnetisation_T": 0.2, "site_moments_μB": {"Ce1": 0.56, "Ce2": 0.57, "Ce3": 0.66, "N1": -0.05, "N2": -0.05}, "spin_polarisation_at_fermi_level_percent": 72, "with_spin_orbit": {"sizes_of_spin_moments_μB": {"Ce": 0.58}, "net_spin_moment_μB_per_formula_unit": 3.46}, "without_it_on_the_same_k_points": {"sizes_of_spin_moments_μB": {"Ce": 0.6}, "net_spin_moment_μB_per_formula_unit": 3.55}, "list_of_orders": [{"order": "spins opposed in none of the Ce1–Ce2 pairs at 3.63 Å, none of the Ce2–Ce2 pairs at 3.63 Å, half of the Ce2–Ce3 pairs at 3.64 Å, none of the Ce3–Ce3 pairs at 3.65 Å, half of the Ce1–Ce3 pairs at 5.16 Å and half of the Ce2–Ce3 pairs at 5.16 Å", "energy_meV_per_magnetic_atom": -0.5}, {"order": "spins opposed in none of the Ce1–Ce2 pairs at 3.63 Å, half of the Ce2–Ce2 pairs at 3.63 Å, 1/4 of the Ce2–Ce3 pairs at 3.64 Å, 1/3 of the Ce3–Ce3 pairs at 3.65 Å, half of the Ce1–Ce3 pairs at 5.16 Å and half of the Ce2–Ce3 pairs at 5.16 Å", "energy_meV_per_magnetic_atom": -0.5}, {"order": "parallel spins", "energy_meV_per_magnetic_atom": 0}, {"order": "spins opposed in all of the Ce1–Ce2 pairs at 3.63 Å, half of the Ce2–Ce2 pairs at 3.63 Å, 1/4 of the Ce2–Ce3 pairs at 3.64 Å, 2/3 of the Ce3–Ce3 pairs at 3.65 Å, all of the Ce1–Ce3 pairs at 5.16 Å and all of the Ce2–Ce3 pairs at 5.16 Å", "energy_meV_per_magnetic_atom": 5.2}]}, "ground_state": {"method": "r²SCAN", "program": "dft", "energy_above_hull_meV_per_atom": 23}, "notes_on_the_results": {"notes": ["By their coarse meshes of k-points, the list's energies can be several meV off.", "The magnetic order is undecided, since the lowest states are too close to rank with confidence. One of them has opposed spins and no net moment, and the values are for another. The pairs that N bridges at over 140° are Ce–N–Ce at 5.16 Å (174°).", "This is the lowest state found from 32 collinear starts. The list's distances and energies, per Ce, are from rougher runs with fewer k-points, on the structure relaxed from parallel spins. The differences below zero are too small for those runs to tell, and the lowest had no final run. The list leaves out further states, from +4.5 up."]}}